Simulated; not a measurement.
{"formula": "Ca2Mn3O8", "space_group": "C2/m", "property": "a calculation that gave no result", "of": {"calculation": "magnetocrystalline anisotropy", "settings": {"functional": "r2SCAN", "self-consistent": false}}, "method": {"name": "magnetocrystalline anisotropy, for the crystal as relaxed in r²SCAN+U (U = 1.7 eV on Mn)", "program": "dft"}, "notes": ["The remaining notes are on the crystal's structure and ground state.", "In our tests on oxides, the gap in r²SCAN with a U missed measured ones by 0.5 eV on average, and was about as often too wide as too narrow.", "r²SCAN+U can choose the wrong magnetic order, or give one to a crystal that really has none."], "caution": "The crystal's structure or ground state is in some doubt; see the notes after the results.", "structure": {"cell": {"a": 11.021, "b": 5.841, "c": 4.947, "beta": 109.66}, "sites": [["Ca", "4i", 0.2759, 0, 0.8347], ["Mn", "2a", 0, 0, 0], ["Mn", "4h", 0, 0.2588, 0.5], ["O", "4i", 0.0964, 0, 0.4024], ["O", "4i", 0.3973, 0, 0.5419], ["O", "8j", 0.1004, 0.2223, 0.8913]], "relaxed_in": "r²SCAN+U (U = 1.7 eV on Mn)", "starting_structure": "a measured one from the Crystallography Open Database"}, "ground_state": {"method": "r²SCAN+U", "program": "dft", "energy_above_hull_meV_per_atom": 0, "magnetic_order": "ferromagnetic", "kind_of_order_is_decided_in_this_method": false}, "notes_on_the_results": {"notes": ["The anisotropy is not settled, since the spins' response to spin–orbit coupling comes out unstable. An unstable response may be the method's fault, or the calculated collinear order may be no minimum.", "The remaining notes are on the crystal's structure and ground state.", "The magnetic order is undecided, since the lowest states are too close to rank with confidence.", "The gap depends on the order: in r²SCAN+U and on the same k-points, another state, with opposed spins and no net moment, has a gap that is 0.08 eV wider."]}, "run_times": {"this_calculation": ["r²SCAN single point with force-theorem magnetic anisotropy, stopped by an error, 3 runs (13 atoms, 60 k-points, spin-polarised): 9 to 15 s each on 16 vCPUs (AMD EPYC), summing to 36 s."]}}